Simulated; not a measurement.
{"formula": "Pd8InAl2", "space_group": "C2/m", "property": "electric field gradients and quadrupole couplings", "method": {"name": "r²SCAN", "program": "our DFT code", "known_error": "In our tests on 74 crystals, 83 quadrupole couplings of various elements lay typically 10% from the measured ones, and within 25% four times in five, though small ones can be far off."}, "notes": ["The gradients are for atoms at rest. Vzz is the tensor's principal value of largest size. A coupling is the size of eQVzz/h, for the isotope's tabulated quadrupole moment Q (Stone, IAEA, INDC(NDS)-0833, 2021). A site's number counts its element's sites in the structure's order.", "Spin–orbit coupling is left out, which can move the gradients at and beside In. In our tests it moved some heavy elements' by next to nothing, and Bi's in Bi₂Se₃ by over half."], "caution": "Some of these results are doubtful; see the notes after them.", "values": {"sites": {"Pd1": {"Vzz_1e21_V_per_m2": 2.9, "asymmetry": 0.15, "isotope": "105Pd", "quadrupole_coupling_size_MHz": 46.2, "highest_NQR_line_MHz": 13.8}, "Pd2": {"Vzz_1e21_V_per_m2": 3.09, "asymmetry": 0.47, "isotope": "105Pd", "quadrupole_coupling_size_MHz": 49.3, "highest_NQR_line_MHz": 14.2}, "Pd3": {"Vzz_1e21_V_per_m2": -5.4, "asymmetry": 0.85, "isotope": "105Pd", "quadrupole_coupling_size_MHz": 86.1, "highest_NQR_line_MHz": 23.3}, "Pd4": {"Vzz_1e21_V_per_m2": 3.98, "asymmetry": 0.24, "isotope": "105Pd", "quadrupole_coupling_size_MHz": 63.6, "highest_NQR_line_MHz": 18.9}, "In": {"Vzz_1e21_V_per_m2": -7.89, "asymmetry": 0.26, "isotope": "115In", "quadrupole_coupling_size_MHz": 147, "highest_NQR_line_MHz": 24.4}, "Al": {"Vzz_1e21_V_per_m2": -1.0, "asymmetry": 0.96, "Vzz_axis": "at 16° to its shortest bond (to Pd)", "isotope": "27Al", "quadrupole_coupling_size_MHz": 3.55, "highest_NQR_line_MHz": 0.945}}}, "structure": {"cell": {"a": 13.724, "b": 4.072, "c": 6.291, "beta": 109.26}, "sites": [["Pd", "4i", 0.1056, 0, 0.4734], ["Pd", "4i", 0.1796, 0, 0.931], ["Pd", "4i", 0.3421, 0, 0.7719], ["Pd", "4i", 0.4583, 0, 0.2713], ["In", "2a", 0, 0, 0], ["Al", "4i", 0.283, 0, 0.3406]], "relaxed_in": "r²SCAN", "starting_structure": "a calculated one from the Alexandria database"}, "ground_state": {"method": "r²SCAN", "program": "our DFT code", "energy_above_hull_meV_per_atom": 29, "magnetic_order": "none"}, "notes_on_the_results": {"notes": ["By Löwdin's projections, Al's p orbital along the axis of Vzz holds 0.73 electrons, and the two across it 0.69 each on average. These counts move charge from anions to cations, so they compare only between sites with like neighbours, and to about 0.03 electron. In our tests an imbalance of under 0.2 electron followed the gradient poorly.", "The gradient at Pd1, Pd2, Pd3 and Pd4 is what is left of large parts that cancel. In our repeats of gradients over 0.3 × 10²¹ V/m² that passed our other checks, our DFT code's and VASP's sizes differed by over a quarter at 3 of 36 sites of Pd and 12 of 55 of Pt.", "At Pd1, Pd2, Pd3, Pd4 and In, a coarser mesh of k-points may change the gradient by up to a quarter, or by 0.04 × 10²¹ V/m² where it is small.", "Where the asymmetry is near 1, Vzz's sign and axis say little."]}, "run_times": {"this_property": ["Our DFT code, r²SCAN single point with electric field gradients, 2 runs (11 atoms): 13 s (560 k-points) and 30 s (1,250 k-points) on 16 vCPUs (AMD EPYC).", "Our DFT code, r²SCAN single point (11 atoms, 560 k-points): 17 s on 16 vCPUs (AMD EPYC).", "Together these used 16 vCPU-minutes."]}}